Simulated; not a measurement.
{"formula": "Y2OS2", "space_group": "P2_1/c", "property": "dielectric response", "method": {"name": "r²SCAN perturbation theory, at 0 K", "program": "dft", "known_error": "In our tests against measurements, in r²SCAN, electronic permittivities of main-group and closed-shell compounds were typically 4% too high (65 crystals), and static ones under 20 were 4% off (85, mostly measured at room temperature)."}, "notes": ["The indices and the reflectance, at normal incidence, hold well below the gap and above the vibrations, and the polarisability is by Clausius and Mossotti's relation. A single permittivity is a mean over directions, and the single index and the reflectance follow from the mean electronic permittivity. The principal indices are listed lowest first, and the birefringence is their spread.", "Tensors have x along a and y in the plane of a and b, and a Born tensor is that of the atom at its site's listed position, with a row for each direction of the field. An element's sites are numbered in the structure's order.", "The listed frequencies are harmonic, at Γ and transverse, with each degenerate set given once. Stability away from Γ wasn't calculated.", "The remaining notes are on the crystal's structure and ground state.", "The gap in r²SCAN is typically 20 to 30% too narrow, by our tests."], "caution": "Some of these results are doubtful; see the notes after them.", "structure": {"cell": {"a": 8.282, "b": 6.89, "c": 6.866, "beta": 99.48}, "sites": [["Y", "4e", 0.0757, 0.1444, 0.3217], ["Y", "4e", 0.3612, 0.5541, 0.2497], ["O", "4e", 0.1166, 0.0872, 0.6494], ["S", "4e", 0.1801, 0.6335, 0.5758], ["S", "4e", 0.4241, 0.2234, 0.4694]], "relaxed_in": "r²SCAN", "starting_structure": "a measured one from the Crystallography Open Database"}, "values": {"static_permittivity": 16.6, "electronic_permittivity": 5.72, "ionic_permittivity": 10.9, "refractive_index": 2.39, "principal_refractive_indices": [2.342, 2.412, 2.423], "birefringence": 0.082, "reflectance_below_the_gap": 0.168, "electronic_polarisability_Å3_per_formula_unit": 14.1, "static_permittivity_tensor": [[16.9, 0, 0.4], [0, 15.8, 0], [0.4, 0, 17.1]], "electronic_permittivity_tensor": [[5.69, 0, -0.19], [0, 5.82, 0], [-0.19, 0, 5.67]], "born_charges_e": [{"site": "Y1", "mean": 3.95, "tensor": [[3.96, 0.16, -0.24], [0.11, 3.9, -0.03], [-0.12, -0.01, 3.98]]}, {"site": "Y2", "mean": 3.82, "tensor": [[3.76, -0.06, -0.08], [0.12, 4.06, -0.03], [-0.11, -0.1, 3.63]]}, {"site": "O", "mean": -2.87, "tensor": [[-2.93, 0.18, 0.06], [0.2, -2.91, 0.11], [-0.04, 0.1, -2.77]]}, {"site": "S1", "mean": -2.48, "tensor": [[-2.52, -0.18, 0.36], [-0.19, -2.42, -0.19], [0.27, -0.17, -2.5]]}, {"site": "S2", "mean": -2.41, "tensor": [[-2.27, -0.21, -0.1], [-0.11, -2.63, 0.17], [-0.01, 0.34, -2.33]]}], "infrared_active_frequencies_cm-1": [85, 106, 126, 134, 150, 151, 164, 188, 194, 196, 203, 210, 212, 226, 229, 239, 242, 247, 260, 284, 303, 380, 393, 420, 430, 460, 461], "permittivity_that_each_adds": [0.04, 0.23, 0.0, 0.17, 2.18, 0.04, 0.21, 0.0, 0.23, 0.99, 0.46, 1.18, 0.14, 0.15, 1.74, 0.1, 0.36, 0.95, 0.03, 0.11, 0.12, 0.25, 0.49, 0.19, 0.4, 0.04, 0.05], "other_optical_frequencies_cm-1": [84, 105, 105, 126, 129, 140, 152, 160, 173, 176, 190, 191, 199, 202, 218, 224, 240, 244, 259, 283, 283, 286, 288, 310, 383, 385, 413, 420, 474, 516], "highest_polar_longitudinal_frequency_cm-1": 502}, "ground_state": {"method": "r²SCAN", "program": "dft", "energy_above_hull_meV_per_atom": 11, "magnetic_order": "none"}, "notes_on_the_results": {"notes": ["The k-mesh may be coarse for the vibrations. It wasn't refined further, since a small error in their forces would change the static permittivity by under 4%.", "Of the 10.9 that the ions add to the mean permittivity, 2.18 comes from the vibration at 150 cm⁻¹ (kinetic energy 80% S and 18% Y), 1.74 from that at 229 cm⁻¹ (74% S and 22% Y) and 1.18 from that at 210 cm⁻¹ (73% S and 27% Y). The lowest vibration that adds 0.1 or more is at 106 cm⁻¹ (81% Y and 16% S), and adds 0.23. The polar vibrations' mean frequency, weighted by what each adds and taken over inverse squares, is 197 cm⁻¹.", "The lowest optical vibration's kinetic energy is 74% Y and 24% S, and the highest one's 97% O.", "The structure's symmetry forbids piezoelectricity."]}, "run_times": {"this_property": ["r²SCAN DFPT Γ-point phonons, permittivity and Born charges with their ground state (20 atoms, 24 k-points, further k-points of its own for the field's response): 55 s on 16 vCPUs (AMD EPYC)."]}}